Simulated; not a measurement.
{"formula": "C8H22Al2F2N2O8P2", "space_group": "P-1", "property": "refractive index and optical absorption", "method": {"name": "r²SCAN+rVV10 by independent particles, moved to HSE06's gap, without excitons, local fields, phonons or spin–orbit coupling", "program": "dft", "known_error": "In our tests on 54 crystals with direct gaps over 1.2 eV, it missed the refractive index measured below the gap by 3% on average, while Abbe numbers were about a quarter too high, and absorption near the edge was often only half the measured."}, "notes": ["Local fields would lower the index and the absorption most for light polarised perpendicular to its chains.", "The onsets share the error of HSE06's gap. In our tests on 19 crystals other than halides to which it gave over 6 eV, HSE06 missed the measured gap, mostly an edge of absorption, by 0.65 eV on average, and was usually too narrow.", "The remaining notes are on the crystal's structure and ground state.", "The gap in r²SCAN+rVV10 is typically 20 to 30% too narrow, by our tests."], "values": {"refractive_index_at_long_wavelengths": 1.51, "electronic_permittivity": 2.29, "refractive_index_at_589_nm": 1.52, "birefringence_at_long_wavelengths": 0.007, "birefringence_at_589_nm": 0.008, "abbe_number": 83, "onset_of_direct_absorption_at_1_per_μm_eV": 8.48, "onset_above_band_gap_eV": 0.82, "onset_of_direct_absorption_at_10_per_μm_eV": 9.17, "direct_absorption_at_589_nm_per_μm": 0, "efficiency_of_an_ideal_solar_cell_0.5_μm_thick_by_direct_absorption_percent": 0.0}, "structure": {"cell": {"a": 4.975, "b": 9.104, "c": 10.513, "alpha": 64.81, "beta": 85.12, "gamma": 77.54}, "sites": [["N", "2i", 0.0476, 0.3635, 0.1926], ["H", "2i", 0.1058, 0.7023, 0.7986], ["H", "2i", -0.0358, 0.1468, 0.4624], ["H", "2i", 0.138, 0.5941, 0.0589], ["H", "2i", 0.1743, 0.2183, 0.5413], ["H", "2i", 0.1958, 0.5169, 0.5449], ["H", "2i", 0.2181, 0.413, 0.929], ["H", "2i", 0.2311, 0.4499, 0.3107], ["H", "2i", 0.2403, 0.2967, 0.1816], ["H", "2i", 0.2342, 0.3872, 0.7258], ["H", "2i", 0.3195, 0.1374, 0.4186], ["H", "2i", 0.3756, 0.5698, 0.6505], ["Al", "2i", 0.2938, 0.8835, 0.1769], ["C", "2i", 0.0114, 0.48, 0.9363], ["C", "2i", 0.0644, 0.3831, 0.3269], ["C", "2i", 0.1362, 0.2105, 0.4441], ["C", "2i", 0.2013, 0.5156, 0.6486], ["P", "2i", 0.2981, 0.8983, 0.8746], ["O", "2i", 0.0186, 0.0513, 0.1413], ["O", "2i", 0.3701, 0.8353, 0.032], ["O", "2i", 0.4031, 0.7628, 0.8262], ["O", "2i", 0.4202, 0.0545, 0.7903], ["F", "2i", 0.23, 0.715, 0.3131]], "relaxed_in": "r²SCAN+rVV10", "starting_structure": "a measured one from the Crystallography Open Database"}, "ground_state": {"method": "r²SCAN+rVV10", "program": "dft", "energy_above_hull_meV_per_atom": 66, "magnetic_order": "none"}, "notes_on_the_results": {"notes": ["Every transition is moved up by 1.24 eV, which makes the least direct gap 7.67 eV, as in HSE06. That is also its band gap, to within 0.02 eV.", "The transition across r²SCAN+rVV10's least direct gap, at Γ, is forbidden or nearly so: its Kane energy 2|p|²/m is under 0.01 eV. The first transition at that point whose mean Kane energy is 1 eV or more lies 1.34 eV higher.", "Direct absorption that is under 1 per μm, but can still matter in a thick piece, begins at the least direct gap of 7.67 eV.", "Some polarisation reaches 1 per μm at 8.25 eV, and at 8.69 eV all of them do, a spread of 0.44 eV. The first polarisation lies at 9° from a and the last at 18° from c, 86° apart. In between, the strongest absorption falls back to 1.4 per μm, at 8.44 eV.", "The remaining notes are on the crystal's structure and ground state.", "Its volume ends 5% smaller than in the measured structure from which it began. The calculation leaves out thermal and zero-point expansion."]}, "run_times": {"this_property": ["HSE06 single point with band energies (46 atoms, 16 k-points, bands at 4 k-points): 30 s on 16 vCPUs (AMD EPYC).", "r²SCAN+rVV10 single point with independent-particle optics, 2 runs (46 atoms, 48 k-points): 28 s (1 k-point for the optics, 78 empty bands) and 4.3 min (112 empty bands) on 16 vCPUs (AMD EPYC).", "Together these used 84 vCPU-minutes."]}}